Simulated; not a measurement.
{"property": "capture of carriers at a defect's level", "host": "3C-SiC", "formula": "SiC", "space_group": "F-43m", "defect": "vanadium (V, which isn't a vacancy) on a site of Si", "symbol": "V_Si", "level": "(0/-1)", "series": ["Capture at the levels of V_Si in 3C-SiC", "Capture at the (0/-1) level of V_Si in 3C-SiC, alone and with a neighbouring defect", "Capture at the (0/-1) level of defects on a site of Si in 3C-SiC", "Capture at the (0/-1) level of V on a group-IV site, in several hosts"], "method": "Every value is calculated by DFT, and not measured, in our plane-wave PAW DFT code. Each is under its method's name: the screened hybrid HSE06; DD-r²SCAN, which is r²SCAN with a share of 1/ε∞ = 0.153 of unscreened exact exchange; the middle-range hybrid HISS; or plain r²SCAN, whose gap is too narrow. The cell has 216 sites, on r²SCAN's lattice, with a shifted 2×2×2 k-mesh and smooth cutoffs centred on 390 eV (HSE06, DD-r²SCAN, HISS and r²SCAN). Each charge's start came from a search of many sites, shapes and spins in r²SCAN and HSE06, on an earlier build. HSE06 relaxed those starts. To find two states that a downhill path joins, one charge's structure is then given the other charge and relaxed. Each method relaxed both states at those spins, and followed each along the line through the minima, with closed shells kept unpolarised. Lower electronic states were searched for at both minima's structures, and not at the other points. The points take a looser SCF tolerance than the default, which moved a test's energy by under 0.2 meV. Where the carrier leaves its orbital on the defect, the difference of the two curves is extended as a straight line. Levels have Kumagai and Oba's correction (Phys. Rev. B 89, 195205), and count from that method's own band edges. The ions beyond the cell are added, as a second vibration that a point charge displaces, to the relaxation energies, Huang–Rhys factors, light, barriers and cross-sections. Cross-sections follow Alkauskas, Yan and Van de Walle (Phys. Rev. B 90, 075202), on each method's anharmonic curves. All take HSE06's electron–phonon coupling with the bands within 26 meV of the edge, uncorrected for the cell's charge, and a point charge's Sommerfeld factor at HSE06's harmonic mean mass. That analysis is by our own code. There is no spin–orbit coupling, dispersion term, vibrational entropy or narrowing of the gap by vibrations.", "lab_check": {"result": "This kind missed most of the marks that were set before it was compared with measurements. Only its levels passed. The figures are HSE06's, mostly for Si, Ge and GaN, and no gate oxide or silicon nitride was checked.", "levels": "Passed in HSE06 and DD-r²SCAN, and missed in the other two. 55 of 57 were found, and missed by 0.13 eV on average (10% of the gap), and by up to 0.67. DD-r²SCAN's missed by 0.13, HISS's by 0.18 and r²SCAN's by 0.28. Differences within a host missed by 0.14 eV, which is 90% of their mean size, though those over 0.2 eV had the right sign in 93% of pairs. The only three in oxides (Ga₂O₃ and ZnO) were all about 0.4 eV too shallow (34 to 71% of their depth). HSE06's gaps of GaN and AlN are 8% too narrow, and the other hybrids' 5 to 16% too wide. Oxides' gaps may be further off.", "relaxation_energies": "Missed. 20 were too large by 0.17 eV on average (53% of the measured mean), as an offset and not a factor, and the other hybrids' were larger still. In GaN about 0.07 eV of that comes from how the measured ones are defined. Changes within a host were good to 28%, and those over 0.1 eV had the right sign in 96% of pairs. Ten phonon energies were 37% too low, largely as they leave out the ions beyond the cell.", "light": "Missed. All 16 energies were too low, by 0.45 eV on average (17%; DD-r²SCAN's missed by 12% and HISS's by 11%) and by up to 1.3 in ZnO, though changes over 0.2 eV within a host all had the right sign. Ten widths in GaN were within 11% on average, but their order was unreliable.", "cross_sections": "Missed badly. 30 of 44 got a value. The 16 that release under three times their relaxation energy were off by a median factor of 10, and by up to 10⁵. The other 14 were off by a median factor of about 6,000, and by up to 10¹⁰ or more, nearly all too low, as were all 7 at attractive centres.", "barriers": "Missed. The cross-sections' own had a value for only 11, which missed by 0.02 eV on average, or as much as their size. Of the 16 classical barriers on the curves, 8 were under 0.1 eV, and the rest were 0.12 to 2.3 eV. So a high barrier or a small cross-section here doesn't show that the real capture is slow."}, "known_error": "A random sample, of 69 levels of 25 defects, was repeated in HSE06 in a cell about twice as large, at one k-point. In gaps over 2 eV the levels moved by 0.3% of the gap on average, the relaxation energies by 1.5% of their mean and the barriers by 5% of theirs. In narrower gaps those were 1.3%, 7% and 27%, the last mostly in a few cases. Cross-sections typically moved under twofold, but at worst by over 10⁵ (in Ge). By the later, fuller set of those repeats, about one in nine distances between the minima, and one in seven Huang–Rhys factors, moved by 10% or more. Searching 26 crossings in all coordinates changed their barriers by about 20% of their mean, and lowered 5 by over 0.1 eV. In a small cell, VASP's HSE06 repeated 172 sums of the two relaxation energies to 0.3% of their mean in the wider gaps, and to 0.5% in the narrower. In one more it ended in another electronic state, and was 55% higher. A barrier that rests on an extended curve is rough. Searching 61 defects again, with three times the random moves, found a lower state at 7 of their 183 stable charges (4%).", "definitions": "Q is the mass-weighted distance along the straight line from the higher charge's minimum (x = 0) to the lower's (x = 1). A charge's relaxation energy is its energy at the other's structure above its own minimum. Its phonon energy is from the cell's curvature along Q about that minimum, and its Huang–Rhys factor counts the phonons in its relaxation. A barrier on the curves is the least classical energy at which the two states meet, with the carrier at its band's edge. Tunnelling or a crossing off the line can make a real activation energy far lower, and a repulsive centre's field adds to it. Marcus's is (released − λ)²/4λ, for the mean relaxation energy λ, where the two are within twofold. A capture is inverted if it releases more than the final charge's relaxation energy. Light's energies are vertical ones, between the level and that band's edge. They're given where they lie in the gap and both charges keep the carrier on the defect, and don't show that it glows. A width is at half height, for a Gaussian. It takes one vibration along the line for all those in the cell, and so is narrower than they would give wherever soft and stiff ones both take part. A cross-section is for direct capture by many phonons alone, into one final structure, and is the coefficient over √(3kT/m), with the density-of-states mass. It leaves out capture through excited or hydrogen-like states, other vibrations, Auger capture and light, so a real one can be far larger. The carrier is taken to be in its band, though many oxides trap holes by themselves. A host's atom between the sites, with an empty site beside it, has sometimes just swung aside by about 1 Å, with its bonds whole. A small v is a vacancy.", "notes_with_values_in_HSE06_unless_they_name_another_method": ["Some of these results are doubtful; see the notes after them."], "band_gap_eV": {"HSE06": 2.23, "DD-r²SCAN": 2.6, "HISS": 2.75, "r²SCAN": 1.72}, "level_above_valence_band_eV": {"HSE06": 2.07, "DD-r²SCAN": 2.15, "HISS": 2.11, "r²SCAN": 1.84}, "distance_between_the_minima_u½Å": {"HSE06": 0.61, "DD-r²SCAN": 0.61, "HISS": 0.65, "r²SCAN": 0.56}, "longest_move_of_an_atom_Å": {"HSE06": 0.06, "DD-r²SCAN": 0.06, "HISS": 0.07, "r²SCAN": 0.05}, "part_of_each_relaxation_energy_from_ions_beyond_the_cell_eV": 0.08, "states": [{"charge": 0, "net_spin_μB": 1, "relaxation_energy_eV": {"HSE06": 0.37, "DD-r²SCAN": 0.37, "HISS": 0.42, "r²SCAN": 0.31}, "phonon_energy_meV": {"HSE06": 81, "DD-r²SCAN": 81, "HISS": 83, "r²SCAN": 79}, "Huang_Rhys_factor": {"HSE06": 4.2, "DD-r²SCAN": 4.2, "HISS": 4.7, "r²SCAN": 3.5}}, {"charge": -1, "net_spin_μB": 2, "structure_in_HSE06": "One V lies on a 4-fold site of Si, with 4 C at 2.02 Å.", "relaxation_energy_eV": {"HSE06": 0.36, "DD-r²SCAN": 0.37, "HISS": 0.42, "r²SCAN": 0.28}, "phonon_energy_meV": {"HSE06": 79, "DD-r²SCAN": 80, "HISS": 82, "r²SCAN": 76}, "Huang_Rhys_factor": {"HSE06": 4.2, "DD-r²SCAN": 4.3, "HISS": 4.8, "r²SCAN": 3.3}}], "electron_capture": {"reaction": "V_Si(0) + e⁻ → V_Si(-1)", "centre": "neutral", "energy_released_eV": {"HSE06": 0.16, "DD-r²SCAN": 0.46, "HISS": 0.64, "r²SCAN": -0.12}, "barrier_on_the_curves_eV": {"HSE06": 0.03, "DD-r²SCAN": 0.01, "HISS": 0.03}, "Marcus's_barrier_eV": {"HSE06": 0.03, "DD-r²SCAN": 0.01, "HISS": 0.03, "r²SCAN": 0.14}, "emitted_light_eV": {"DD-r²SCAN": 0.09, "HISS": 0.22}, "absorbed_light_that_frees_the_carrier_eV": {"HSE06": 0.53, "DD-r²SCAN": 0.83, "HISS": 1.06, "r²SCAN": 0.19}, "doubts_on_the_cross_section": "The coupling along the line is very weak, as it is where symmetry forbids it, so other vibrations, or a band just past the edge, may carry the capture. The coupling is that of one of several orbitals of nearly the same energy, so the carrier's own may differ. With the coupling at V_Si(0) instead, HSE06 gives 2.5e-22 cm².", "direct_multiphonon_cross_section_at_300_K_cm²": {"HSE06": 3.6e-21, "DD-r²SCAN": 9.7e-21, "HISS": 7.5e-21, "r²SCAN": 1.8e-23}, "its_range_among_the_hybrids_in_decades": 0.4, "in_HSE06": {"coupling_eV_per_u½Å": 0.0001, "coupling_taken_at": "V_Si(-1)", "Sommerfeld_factor_at_300_K": 1.0, "coefficient_at_300_K_cm³_per_s": 7.6e-14, "cross_section_cm²": {"150 K": 5.3e-21, "450 K": 2.9e-21}, "its_activation_energy_near_300_K_eV": -0.01}}, "hole_capture": {"reaction": "V_Si(-1) + h⁺ → V_Si(0)", "centre": "attractive", "energy_released_eV": {"HSE06": 2.07, "DD-r²SCAN": 2.15, "HISS": 2.11, "r²SCAN": 1.84}, "barrier_rests_on_an_extended_curve_in": "HSE06 and HISS", "Marcus's_barrier_eV": {"HSE06": 1.98, "DD-r²SCAN": 2.14, "HISS": 1.7, "r²SCAN": 2.04}, "emitted_light_eV": {"HSE06": 1.7, "DD-r²SCAN": 1.78, "HISS": 1.69, "r²SCAN": 1.53}, "its_width_at_0_K_eV": {"HSE06": 0.42, "DD-r²SCAN": 0.42, "HISS": 0.45, "r²SCAN": 0.39}, "absorbed_light_that_frees_the_carrier_eV": {"DD-r²SCAN": 2.51, "HISS": 2.53}, "doubts_on_the_cross_section": "In HSE06 the capture releases over three times its relaxation energy, where one vibration gives far too little, and other routes usually take over. The coupling along the line is very weak, as it is where symmetry forbids it, so other vibrations, or a band just past the edge, may carry the capture. An attractive centre often captures much faster through its hydrogen-like states.", "direct_multiphonon_cross_section_at_300_K_cm²": {"HSE06": "under 1e-24", "DD-r²SCAN": "under 1e-24", "HISS": "under 1e-24", "r²SCAN": "under 1e-24"}, "in_HSE06": {"coupling_eV_per_u½Å": 0.0, "coupling_taken_at": "V_Si(0)", "Sommerfeld_factor_at_300_K": 11.0}}, "agreement_between_methods": {"the_level_lies": {"in the gap's upper half": "HSE06, DD-r²SCAN and HISS", "outside the gap": "r²SCAN"}, "the_lower_barrier_on_the_curves_is": {"the electron's": "HSE06, DD-r²SCAN, HISS and r²SCAN"}, "the_electron's_capture_is": {"not inverted": "HSE06 and r²SCAN", "inverted": "DD-r²SCAN and HISS"}, "the_hole's_capture_is": {"inverted": "HSE06, DD-r²SCAN, HISS and r²SCAN"}, "range_of_λ_among_the_hybrids_as_percent_of_its_mean": 14}, "atoms_in_HSE06": {"orbital_that_takes_the_carrier": "By Löwdin's projections at x = 0.5 and one k-point, which can make like atoms differ, it has 84% on V1 (mostly d), and 1% on the half of the atoms that is furthest from the defect.", "bonds_and_near_distances_that_change_most_Å_from_0_to_-1": ["C3–V1 1.962 → 2.020", "C1–V1 1.962 → 2.020", "C4–V1 1.962 → 2.020", "C2–V1 1.962 → 2.020", "C1–Si1 1.885 → 1.846", "Si2–C4 1.885 → 1.846"], "columns": "atom | place at x = 0, in Å from the defect's middle | move to x = 1, in Å | moments at x = 0 and 1, in μB | Bader charges likewise", "nearest_atoms": ["V1 | 0.00 0.00 0.00 | 0.00 0.00 0.00 | 0.94 1.76 | 1.66 1.51", "C1 | 1.12 1.15 1.12 | 0.04 0.02 0.04 | 0.00 0.01 | -2.56 -2.68", "C2 | -1.12 -1.15 1.13 | -0.04 -0.02 0.04 | 0.00 0.01 | -2.56 -2.68", "C3 | 1.12 -1.15 -1.13 | 0.04 -0.02 -0.04 | 0.00 0.01 | -2.56 -2.68", "C4 | -1.12 1.15 -1.12 | -0.04 0.02 -0.04 | 0.00 0.01 | -2.56 -2.68", "Si1 | 2.18 0.00 2.18 | 0.00 0.01 0.00 | 0.00 0.01 | 2.85 2.85", "Si2 | -2.18 0.00 -2.18 | 0.00 0.01 0.00 | 0.00 0.01 | 2.85 2.85"]}, "curves_in_HSE06": {"columns": "x | Q in u½Å | the cell's energy in eV above its own minimum, of V_Si(0) | of V_Si(-1). Brackets mark a point that the curve leaves out, as one charge's electrons are changing their state there or before it, and a dash one that wasn't obtained.", "points": ["-2.88 | -1.76 | 2.607 | –", "-2.13 | -1.31 | 1.407 | –", "-1.41 | -0.87 | 0.607 | (1.340)", "-0.69 | -0.42 | 0.144 | 0.815", "0.00 | 0.00 | 0.000 | 0.283", "0.25 | 0.15 | 0.018 | 0.159", "0.50 | 0.31 | 0.072 | 0.071", "0.75 | 0.46 | 0.162 | 0.018", "1.00 | 0.61 | 0.286 | 0.000", "1.70 | 1.04 | 0.818 | 0.139", "2.46 | 1.51 | 1.679 | 0.597", "3.25 | 1.99 | (2.787) | 1.397", "4.08 | 2.50 | – | 2.596"]}, "host_crystal": {"primitive_cell_Å": ["2.1783 -2.1783 0.0000", "-2.1783 0.0000 -2.1783", "2.1783 2.1783 0.0000"], "supercell_matrix": [[-3, 0, 3], [-3, 0, -3], [-3, -6, -3]], "nearest_image_Å": 13.1, "means_over_directions_in_r²SCAN": {"optical_permittivity": 6.55, "static_permittivity": 9.86, "mean_longitudinal_optical_phonon_meV": 121}, "masses_of_one_band_and_valley_in_HSE06": {"electron": {"density_of_states": 0.32, "harmonic_mean": 0.28}, "hole": {"density_of_states": 1.7, "harmonic_mean": 0.46}}}, "notes_on_the_results": {"notes_with_values_in_HSE06_unless_they_name_another_method": ["In r²SCAN the level lies outside the gap, so one of the two charges would give up its carrier to a band."]}, "run_times": ["HSE06 relaxation and search for lower electronic states in our DFT code, 3 runs (216 atoms): 34 to 51 s each on one H100.", "HSE06 in our DFT code: both charges' relaxations, the points of both curves, and the searches for lower electronic states (216 atoms): 386 s on one H100.", "HSE06 relaxation of the perfect supercell, and band edges in the primitive cell, in our DFT code (216 atoms): 14 s on one H200.", "HSE06 electron–phonon couplings with the band edges in our DFT code (216 atoms): 235 s on one H100.", "DD-r²SCAN in our DFT code: both charges' relaxations, the points of both curves, and the searches for lower electronic states (216 atoms): 392 s on one H100.", "DD-r²SCAN relaxation of the perfect supercell, and band edges in the primitive cell, in our DFT code (216 atoms): 19 s on one H200.", "HISS in our DFT code: both charges' relaxations, the points of both curves, and the searches for lower electronic states (216 atoms): 413 s on one H100.", "HISS relaxation of the perfect supercell, and band edges in the primitive cell, in our DFT code (216 atoms): 27 s on one H200.", "r²SCAN in our DFT code: both charges' relaxations, the points of both curves, and the searches for lower electronic states (216 atoms): 2,106 s on 32 vCPUs (Intel Xeon 6975P-C).", "r²SCAN relaxation of the perfect supercell, and band edges in the primitive cell, in our DFT code (216 atoms): 22 s on 32 vCPUs (AMD EPYC)."]}